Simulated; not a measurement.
{"formula": "Na2CoSe2", "space_group": "Ibam", "property": "effective masses", "method": {"name": "r²SCAN without spin–orbit coupling or phonons, as the bare bands' conductivity masses, averaged over each edge's carriers at 300 K", "program": "The DFT code and BoltzTraP2 26.3.1", "known_error": "We have no test on magnets or on bands as narrow as its electrons', whose masses depend strongly on the functional, and whose real carriers often hop as small polarons."}, "notes": ["A carrier's mass is the harmonic mean over directions.", "The distance to the next band is the least at one k-point, among the states within 0.1 eV of the edge.", "The moments are held in their order, which a real crystal may have lost at 300 K. Another order, even of nearly the same energy, can halve or double a heavy mass.", "Values are capped at 50 mₑ. A heavier mass is only rough, and the interpolation's noise can make it far too light.", "Coordinates of k are in the reciprocal axes of the conventional cell.", "The remaining notes are on the crystal's structure and ground state.", "r²SCAN can choose the wrong magnetic order, or give one to a crystal that really has none."], "caution": "Some of these results are doubtful; see the notes after them.", "structure": {"cell": {"a": 6.499, "b": 11.786, "c": 5.984}, "sites": [["Na", "8j", 0.1632, 0.3591, 0], ["Co", "4a", 0, 0, 0.25], ["Se", "8j", 0.2097, 0.1127, 0]], "relaxed_in": "r²SCAN", "starting_structure": "a calculated one from the Materials Project"}, "values": {"electron_mass_mₑ": 5.8, "electron_masses_by_direction_mₑ": {"along c": 3.7, "along a": 4.7, "along b": 32}, "electron_density_of_states_mass_mₑ": 19, "effective_density_of_conduction_states_at_300_K_per_cm3": 2.1e+21, "conduction_bottom_at": "near k = (0.24, 0, 0.24)", "distance_to_the_next_conduction_band_of_its_spin_eV": 0.0, "hole_mass_mₑ": 1.8, "hole_masses_by_direction_mₑ": {"along c": 0.93, "along a": 1.8, "along b": "over 50"}, "hole_density_of_states_mass_mₑ": 4.1, "effective_density_of_valence_states_at_300_K_per_cm3": 2.1e+20, "valence_top_at": "zone-boundary point k = (0.5, 0.5, 0.5)", "distance_to_the_next_valence_band_of_its_spin_eV": 0.15}, "ground_state": {"method": "r²SCAN", "program": "dft", "energy_above_hull_meV_per_atom": 0, "magnetic_order": "antiferromagnetic"}, "notes_on_the_results": {"notes": ["The conduction band comes within 0.02 eV of its bottom at the zone-boundary point k = (0.5, 0.5, 0) too.", "Holes, whose edge lies at the zone-boundary point k = (0.5, 0.5, 0.5): 0.93 mₑ along c, 1.79 along a and 290 along b, with a harmonic mean of 1.83. Their density-of-states mass, with all bands and valleys, is 4.15 mₑ. At the edge's own wavevector, the next band of its spin lies 0.26 eV lower. Among the states within 0.1 eV of the edge, that vertical distance falls to about 0.15 eV.", "HSE06 puts the conduction bottom at zone-boundary point k = (0, 1, 0), so the electrons' masses may differ from these.", "HSE06 puts the valence top at zone-boundary point k = (0.5, 0, 0.5), so the holes' masses may differ from these.", "The gap of these bands, 1.33 eV, is well under HSE06's, 3.00, but HSE06 can overstate the gaps of such compounds, so either may be the nearer.", "The remaining notes are on the crystal's structure and ground state.", "Without a U, the gap in r²SCAN of a compound with moments on an open d shell can be several times too narrow."]}, "run_times": {"this_property": ["r²SCAN single point with band energies, 5 runs (10 atoms, 200 k-points, spin-polarised): from 24 s (bands at 48 k-points) to 67 s (bands at 320 k-points) on 16 vCPUs (AMD EPYC), summing to 3.8 min.", "r²SCAN single point with band energies (10 atoms, 200 k-points, bands at 1 k-point, spin-polarised): 44 s on 4 vCPUs (AMD EPYC).", "BoltzTraP2, band interpolation and Boltzmann transport (10 atoms, 10 bands, 550 irreducible k-points): 11 s on 4 vCPUs (AMD EPYC).", "Together these used 64 vCPU-minutes."]}}